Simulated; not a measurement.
{"formula": "Sc6AuP2Se3", "space_group": "C2/m", "property": "Bader charges", "method": {"name": "r²SCAN, with Bader's analysis of the density", "program": "our DFT code", "known_error": "In our tests on over 100 crystals, our DFT code's and VASP's mean charges of an element differed by 0.01 e in the median, and by about 0.3 e at most, in perchlorates, where our DFT code's match a calculation with all the electrons."}, "notes": ["A Bader charge is not an oxidation state: in a salt it's usually smaller, and in an alloy it also counts how the atoms share the space.", "Our own script averages the atoms' charges, and gives any maximum of the density on a bond between two like atoms of a non-metal or metalloid to those atoms.", "Electrons between the atoms, as in an electride, count as an atom's unless the density has a maximum there.", "The values leave out spin–orbit coupling."], "structure": {"cell": {"a": 16.786, "b": 3.795, "c": 7.787, "beta": 103.37}, "sites": [["Sc", "4i", 0.1689, 0, 0.1021], ["Sc", "4i", 0.1732, 0, 0.572], ["Sc", "4i", 0.4938, 0, 0.7445], ["Au", "2a", 0, 0, 0], ["P", "4i", 0.3326, 0, 0.6639], ["Se", "2c", 0, 0, 0.5], ["Se", "4i", 0.3339, 0, 0.1672]], "relaxed_in": "r²SCAN", "starting_structure": "a calculated one from the Alexandria database"}, "values": {"mean_charges_e": {"Sc": 1.65, "Au": -1.79, "P": -1.91, "Se": -1.44}, "mean_basin_volumes_Å3": {"Sc": 11.1, "Au": 31.5, "P": 27.8, "Se": 29.3}}, "ground_state": {"method": "r²SCAN", "program": "our DFT code", "energy_above_hull_meV_per_atom": 61, "magnetic_order": "none"}, "run_times": {"this_property": ["Our DFT code, r²SCAN single point with Bader charges (12 atoms, 392 k-points): 19 s on 16 vCPUs (AMD EPYC)."]}}